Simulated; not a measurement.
{"formula": "BaSe", "space_group": "Fm-3m", "property": "the elastic constants, and the bulk, shear and Young's moduli", "method": {"name": "small strains, starting from the crystal as relaxed in r²SCAN+D4", "program": "our DFT code", "run_in": "r²SCAN+D4", "as_run": ["Our DFT code strained the relaxed crystal, in r²SCAN+D4."], "in_general": "The cell is strained slightly along each independent direction, its atoms are relaxed, and the elastic constants are read from the stresses, in the ground state's own method and magnetic order. The moduli are Hill's means for a dense polycrystal at 0 K. They say how a perfect crystal gives at first, and nothing of when it yields or breaks. Our DFT code, VASP or ABINIT gives the forces and stresses, and our own scripts fit the constants to them. Outside our DFT code they also relax the atoms, and they correct VASP's stress for its cutoff."}, "notes": ["Our DFT code strained the relaxed crystal, in r²SCAN+D4."], "values": {"bulk_modulus_in_GPa": 40, "shear_modulus_in_GPa": 23, "Young's_modulus_in_GPa": 58}, "structure": {"cell": {"a": 6.627}, "sites": [["Ba", "4a", 0, 0, 0], ["Se", "4b", 0.5, 0.5, 0.5]], "relaxed_in": "r²SCAN+D4", "starting_structure": "a measured one from the Crystallography Open Database"}, "notes_on_the_results": {"notes": ["Elastic constants in GPa (atoms relaxed under strains of about 1%): C₁₁ = 91.4, C₁₂ = 13.8, C₄₄ = 16.4.", "A polycrystal, by Hill's mean: bulk modulus 39.7 GPa, shear modulus 23.3 GPa, Young's modulus 58.5 GPa, Poisson's ratio 0.25.", "A scan of these strained cells with the program dftd4 found no sharp step in D4."]}, "run_times": {"this_calculation": ["Our DFT code, r²SCAN+D4 relaxation in a fixed cell for the elastic constants, 3 runs (2 atoms, 6×6×6 k-mesh, 1 step): 1 to 4 s each on 4 vCPUs, summing to 8 s.", "dftd4, D4 dispersion coefficients under strain (2 atoms): 1 s on 4 vCPUs (AMD EPYC).", "Together these used 36 vCPU-seconds."]}}